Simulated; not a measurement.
{"material": "P6₃/mcm Y₅Ge₃(10-10) on C2/m CuAl(11-2)", "family": "joints between two conductors", "design": {"substrate": "CuAl", "film": "Y5Ge3", "fit": 1}, "method": "One abrupt interface between two stoichiometric slabs in vacuum, at 0 K, with the film strained to the substrate. Indices are on the axes of each space group's standard setting. Each crystal was relaxed beforehand in r²SCAN+rVV10 in VASP. The learned potential PET-MAD ranked its faces and endings, and with D3 chose the arrangement, and but for magnetic metals and some other magnets set the film's thinning and inner displacements and each slab's far face, which DFT holds as they are. r²SCAN+rVV10 in our DFT code (PAW, 480 eV, dipole correction) relaxed up to 6 Å on each side of the interface, and the same atoms of each slab alone, for up to three pairs of endings. The values are those of the pair with the highest work of separation less the cost of its two cuts, which is the potential's less what the bare slabs gain in DFT.", "check_against_measurements": {"summary": "The works were compared with published values for 30 pairs. The 6 pairs of solid elements, whose values rest on estimated surface energies, were 0.27 J/m² off (root mean square), but the 24 of a metal on a carbide, nitride or boride, mostly measured as liquid drops and then raised by 28% (the median by which the solid metals' calculated surface energies exceed their liquids' measured surface tensions), were 1.3 J/m² too high on average, and their differences hardly beat predicting none (1.15 against 1.26 J/m²). The work functions of 41 faces, nearly all of elements, were 0.31 eV off, and 0.11 eV too low on average. Works between other compounds, and the distance, are unchecked. About a fifth of the library was added after this comparison: most of its magnets, ordered alloys and semimetals, every crystal of over 24 atoms, and those with Pr, Nd or a noble gas.", "properties": {"work of separation": {"bar": "missed, with an error in a change of 1.18 J/m², against a bar of 0.45 and 1.44 for predicting no change", "least_change_taken_as_resolved": "1.45 J/m²"}, "contact potential": {"bar": "missed, with an error in a change of 0.41 eV, against a bar of 0.30 and 0.82 for predicting no change", "least_change_taken_as_resolved": "0.45 eV"}}}, "warnings": ["Nothing tests how far the two crystals would react in time, or whether this interface could be grown. Other faces, endings or oxygen contents can give very different values."], "substrate": {"formula": "CuAl", "space_group": "C2/m", "lattice_lengths_A": [11.932, 4.062, 6.834], "face": "(11-2)", "cells_in_the_ending": 1, "outer_planes_before_relaxing": "Cu, CuAl at 0.6 Å, CuAl₂ at 1.1 Å, CuAl at 1.5 Å", "on_the_relaxed_bare_face": "each element's outermost atom lies at a depth of 0.0 Å for Cu and 0.5 Å for Al", "bare_work_function_eV": 4.39}, "film": {"formula": "Y5Ge3", "space_group": "P6_3/mcm", "lattice_lengths_A": [8.473, 8.473, 6.415], "face": "(10-10)", "cells_in_the_ending": 1, "outer_planes_before_relaxing": "Y₂, Y₂ at 0.7 Å, Ge₂ at 1.1 Å, Ge₂ at 2.7 Å", "on_the_relaxed_bare_face": "each element's outermost atom lies at a depth of 0.0 Å for Y and 0.7 Å for Ge", "note": "The lattice lengths are the unstrained crystal's, and the bare levels the strained film's.", "bare_work_function_eV": 3.02}, "fit": "1 cell of Y₅Ge₃(10-10) on 1 of CuAl(11-2), with [0001] along [1-10], in 53.8 Å² and 82 atoms; the film is strained by +0.7% and −1.8% in the plane and +0.3% along its normal", "values": {"work_of_separation_J_per_m2": 2.8, "shortest_distance_across_A": 2.49, "contact_potential_eV": -1.37}, "standard_errors": {"work_of_separation_J_per_m2": 0.04, "contact_potential_eV": 0.07, "shortest_distance_across_A": 0.09}, "definitions": {"work_of_separation_J_per_m2": "The energy to part the interface into two relaxed slabs, with the film still strained.", "shortest_distance_across_A": "The shortest distance between an atom of the substrate and one of the film.", "contact_potential_eV": "The film's work function less the substrate's, on the bare faces that join.", "standard_errors": "Rough allowances for tied endings, a field in a slab, charge in r²SCAN's bands or a semimetal's gap on the k-mesh. They aren't statistical, and leave out the method's own error."}, "search": ["the learned potential PET-MAD, with D3's dispersion, relaxed 72 placings of 9 pairs of endings, and has a work of separation of 2.96 J/m² for this one", "CuAl ends, before relaxing and in one cell of its face, in Cu, CuAl at 0.6 Å, CuAl₂ at 1.1 Å, CuAl at 1.5 Å", "Y₅Ge₃ ends, before relaxing and in one cell of its face, in Y₂, Y₂ at 0.7 Å, Ge₂ at 1.1 Å, Ge₂ at 2.7 Å"], "other_endings": ["in the same DFT with CuAl ending in Cu, Cu at 0.6 Å, CuAl at 1.1 Å, CuAl₂ at 1.7 Å, which ranks 0.07 J/m² behind: contact potential −1.23 eV and work of separation 2.88 J/m², with a bare work function of 4.25 eV for CuAl and Ge–Cu nearest across (its joined cell's furthest atom, of Cu, moved 0.53 Å)", "in the same DFT with CuAl ending in CuAl, CuAl₂ at 0.6 Å, CuAl at 0.9 Å, CuAl at 1.4 Å, which ranks 0.15 J/m² behind: contact potential −1.39 eV and work of separation 2.65 J/m², with a bare work function of 4.41 eV for CuAl and Ge–Cu nearest across (its joined cell's furthest atom, of Al, moved 1.07 Å)", "another pair of endings ties with the first, in this ranking or in the potential's alone, so its values could have come first"], "bonding": "shortest distance across 2.49 Å (Ge–Cu, the film's atom first); contacts within 1.17 times their covalent radii and 0.7 Å of both atoms' shortest: Ge–Cu 3.7 per nm² at 2.49–2.55 Å, Y–Cu 20.4 per nm² at 2.81–3.58 Å, Y–Al 18.6 per nm² at 2.96–3.40 Å", "structure": {"cell_A": [[6.302, 0.0, 0.0], [0.01, 8.536, 0.0], [0.0, 0.0, 40.32]], "symbols": "Cu Al Al Cu Al Cu Al Al Cu Cu Cu Al Al Cu Al Cu Al Al Cu Cu Cu Al Al Cu Al Cu Al Al Cu Cu Cu Al Al Cu Al Cu Al Al Cu Cu Cu Al Al Cu Al Cu Al Al Cu Cu Y Y Ge Ge Y Y Y Y Ge Ge Ge Ge Y Y Y Y Y Y Ge Ge Y Y Y Y Ge Ge Ge Ge Y Y Y Y", "substrate_atoms": 50, "positions_from_the_learned_potential_A": [[1.86, 1.14, 7.28], [1.26, 7.36, 7.62], [1.71, 3.49, 7.66], [3.21, 5.74, 7.72], [3.76, 8.29, 7.61], [3.95, 2.25, 7.99], [5.29, 4.32, 8.07], [6.08, 1.04, 8.42], [5.33, 6.81, 8.56], [1.04, 5.39, 9.03], [3.12, 4.08, 9.66], [2.36, 1.5, 9.75], [3.1, 6.58, 10.02], [4.49, 0.14, 10.16], [4.89, 2.65, 10.32], [5.31, 5.14, 10.53], [0.38, 7.29, 10.58], [1.13, 3.74, 10.98], [0.33, 1.22, 11.07], [2.39, 8.35, 11.62], [4.43, 6.98, 12.14], [3.64, 4.46, 12.17], [4.41, 0.92, 12.55], [5.76, 3.05, 12.68], [6.2, 5.56, 12.84], [0.32, 8.07, 13.0], [1.67, 1.66, 13.13], [2.45, 6.66, 13.52], [1.67, 4.14, 13.54], [3.69, 2.78, 14.08], [5.75, 1.36, 14.61], [4.97, 7.35, 14.71], [5.71, 3.81, 15.14], [0.79, 5.93, 15.17], [1.2, 8.44, 15.3], [1.64, 2.42, 15.55], [2.97, 4.52, 15.84], [3.77, 1.12, 15.95], [2.95, 7.0, 15.95], [5.04, 5.66, 16.63], [0.75, 4.28, 17.27], [6.26, 1.72, 17.15], [0.92, 6.74, 17.56], [2.08, 0.41, 17.52], [2.44, 2.77, 18.03], [2.79, 5.28, 18.63], [4.26, 7.56, 17.85], [4.84, 3.77, 18.21], [4.3, 1.35, 18.56], [6.28, 8.53, 18.9], [2.22, 4.67, 33.03], [5.34, 1.02, 33.04], [2.21, 1.83, 32.82], [5.37, 3.86, 32.81], [2.22, 8.15, 31.17], [5.37, 6.07, 31.17], [3.79, 2.84, 30.45], [0.64, 2.84, 30.46], [5.37, 0.23, 30.19], [2.22, 5.46, 30.19], [2.21, 1.16, 28.47], [5.37, 4.53, 28.47], [3.79, 7.11, 28.06], [0.64, 7.12, 28.06], [5.36, 1.81, 27.4], [2.22, 3.88, 27.4], [2.21, 0.78, 25.61], [5.37, 4.92, 25.61], [2.22, 6.19, 25.61], [5.37, 8.04, 25.61], [2.13, 3.88, 23.84], [5.36, 1.81, 23.79], [3.82, 7.0, 23.14], [0.66, 7.2, 23.2], [5.54, 4.53, 22.74], [2.19, 1.19, 22.74], [2.1, 5.44, 21.17], [5.27, 0.25, 21.12], [3.73, 3.06, 20.93], [0.53, 2.69, 20.36], [5.56, 5.98, 20.06], [2.4, 8.14, 20.2]], "relaxed_positions_A": [[1.86, 1.14, 7.28], [1.26, 7.36, 7.62], [1.71, 3.49, 7.66], [3.21, 5.74, 7.72], [3.76, 8.29, 7.61], [3.95, 2.25, 7.99], [5.29, 4.32, 8.07], [6.08, 1.04, 8.42], [5.33, 6.81, 8.56], [1.04, 5.39, 9.03], [3.12, 4.08, 9.66], [2.36, 1.5, 9.75], [3.1, 6.58, 10.02], [4.49, 0.14, 10.16], [4.89, 2.65, 10.32], [5.31, 5.14, 10.53], [0.38, 7.29, 10.58], [1.13, 3.74, 10.98], [0.33, 1.22, 11.07], [2.39, 8.35, 11.62], [4.43, 6.98, 12.14], [3.64, 4.46, 12.17], [4.41, 0.92, 12.55], [5.76, 3.05, 12.68], [6.2, 5.56, 12.84], [0.32, 8.07, 13.0], [1.67, 1.66, 13.13], [2.45, 6.66, 13.52], [1.67, 4.14, 13.54], [3.69, 2.78, 14.09], [5.74, 1.36, 14.64], [4.98, 7.35, 14.7], [5.71, 3.81, 15.14], [0.8, 5.91, 15.21], [1.18, 8.43, 15.33], [1.65, 2.42, 15.57], [2.96, 4.53, 15.91], [3.76, 1.08, 16.0], [2.97, 7.02, 15.92], [5.05, 5.67, 16.62], [0.72, 4.24, 17.3], [6.24, 1.73, 17.2], [0.98, 6.68, 17.64], [2.04, 0.39, 17.57], [2.41, 2.76, 18.11], [2.73, 5.22, 18.82], [4.16, 7.46, 17.94], [4.82, 3.8, 18.29], [4.27, 1.33, 18.57], [6.24, 8.49, 18.93], [2.22, 4.64, 33.14], [5.34, 0.98, 33.14], [2.21, 1.79, 32.92], [5.37, 3.82, 32.92], [2.22, 8.12, 31.28], [5.37, 6.04, 31.28], [3.79, 2.81, 30.56], [0.64, 2.81, 30.57], [5.37, 0.2, 30.29], [2.22, 5.43, 30.29], [2.21, 1.13, 28.58], [5.37, 4.5, 28.58], [3.79, 7.08, 28.17], [0.64, 7.08, 28.17], [5.36, 1.78, 27.5], [2.22, 3.85, 27.51], [2.21, 0.74, 25.71], [5.37, 4.89, 25.71], [2.22, 6.16, 25.71], [5.37, 8.0, 25.71], [2.12, 3.85, 23.93], [5.37, 1.76, 23.87], [3.82, 6.99, 23.23], [0.66, 7.14, 23.32], [5.51, 4.49, 22.84], [2.18, 1.16, 22.84], [2.11, 5.43, 21.29], [5.29, 0.19, 21.22], [3.71, 3.04, 21.02], [0.47, 2.65, 20.43], [5.55, 5.97, 20.16], [2.38, 8.13, 20.28]], "largest_force_eV_per_A": 0.07}, "run_times": ["structure search with the learned potential PET-MAD and D3 (82 atoms): 257 s on 16 vCPUs (Intel Xeon).", "r²SCAN+rVV10 relaxation of a slab in our DFT code, 7 runs (32 to 82 atoms): 50 to 411 s each on 16 vCPUs (AMD EPYC, Intel Xeon).", "r²SCAN+rVV10 single point of a slab in our DFT code, 7 runs (32 to 82 atoms): 38 to 182 s each on 16 vCPUs (AMD EPYC, Intel Xeon)."]}